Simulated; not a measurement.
{"material": "MoSeTe on Mo₀.₅W₀.₅Te₂", "family": "stacked monolayers of transition-metal dichalcogenides", "design": {"first": "Mo0.5W0.5Te2", "second": "MoSeTe"}, "what": "The band offsets of one monolayer on another. The barrier for an electron is the second sheet's conduction edge less the first's, and for a hole the first's valence edge less the second's. Where a sheet's two faces are of different elements, the one named last faces the other sheet. A polar sheet's free structure may be given either way up. No sheet's stability was tested. Structures are Cartesian, in Å.", "method": "Each free sheet is relaxed in r²SCAN+rVV10 within its structure type, after a rough relaxation in PBEsol. Its band edges against the vacuum are HSE06's, with r²SCAN's shift by spin–orbit coupling. A slightly strained common cell, relaxed in r²SCAN+rVV10, adds the dipole that joining makes. It stands for a twisted or incommensurate stack, on which the spacing and binding depend. The sheets' mixing of states and screening of each other are left out, as are excitons, and an alloy is one ordered cell. All is in VASP, without spin polarisation.", "check_against_measurements": {"summary": "Five measured barriers for electrons, all between dichalcogenides of Mo, W or Pt, were missed by 0.07 eV on average, and the difference between two that share a sheet by 0.13 eV, against 0.29 for predicting no change. Three are differences of excitons' energies that neglect their binding, so are probably too small (Baranowski 2017, Catanzaro 2023, Zhao 2024), one is converted from a valence offset (Li 2021, with Goryca 2019's gaps), and the only one from tunnelling spectra was missed by 0.26 eV (Zhang 2025). No polar sheet, no sheet of Zr, Hf or Pd, and no gap or binding energy was checked.", "properties": {"barrier for electrons": {"bar": "missed, with only five measured junctions and four independent changes, where it asks for six of each (their error in a change was 0.13 eV, against 0.29 for predicting none)", "least_change_taken_as_resolved": "0.3 eV"}}, "failed": {"barrier for holes": "an error in a change of 1.12 eV, against a bar of 0.35 and 1.07 for predicting no change, mostly through three doubtful measurements among nine"}}, "warnings": ["The telluride alloy is in its prismatic form. Grown crystals with over about 8% of W are distorted semimetals instead (Rhodes et al., arXiv:1610.02480)."], "caution": "Some of these results are doubtful; see the notes after them.", "first": {"name": "Mo0.5W0.5Te2", "formula": "MoWTe4", "structure_type": "trigonal prisms, with the metals ordered in a 2×2 cell", "edges_against_the_facing_vacuum_eV": {"r2SCAN": {"valence": -4.936, "conduction": -3.776}, "HSE06": {"valence": -5.115, "conduction": -3.632}, "HSE06_with_spin_orbit_shift": {"valence": -4.917, "conduction": -3.631}}, "edges_in_this_cell's_zone": ["K", "K"], "gap_eV": 1.286, "least_direct_gap_eV": 1.286, "vacuum_rise_from_far_to_facing_side_eV": 0.0, "before_relaxing": {"symbols": ["Te", "Mo", "Te", "Te", "Mo", "Te", "Te", "W", "Te", "Te", "W", "Te"], "cell": [[7.1788, 0.0, 0.0], [-3.5894, 6.217023, 0.0], [0.0, 0.0, 17.58497]], "positions": [[0.0, 2.072341, 7.0], [0.0, 0.0, 8.792485], [0.0, 2.072341, 10.58497], [-1.7947, 5.180853, 7.0], [-1.7947, 3.108512, 8.792485], [-1.7947, 5.180853, 10.58497], [3.5894, 2.072341, 7.0], [3.5894, 0.0, 8.792485], [3.5894, 2.072341, 10.58497], [1.7947, 5.180853, 7.0], [1.7947, 3.108512, 8.792485], [1.7947, 5.180853, 10.58497]]}, "relaxed": {"symbols": ["Te", "Mo", "Te", "Te", "Mo", "Te", "Te", "W", "Te", "Te", "W", "Te"], "cell": [[7.086138, -5.8e-05, 0.0], [-3.543119, 6.136863, 0.0], [0.0, 0.0, 17.595592]], "positions": [[-0.000896, 2.045103, 7.0], [0.002971, 0.001715, 8.797796], [-0.000896, 2.045103, 10.595592], [-1.772456, 5.113535, 7.0], [-1.768588, 3.070147, 8.797796], [-1.772456, 5.113535, 10.595592], [3.544124, 2.046201, 7.002349], [-0.003405, 6.134897, 8.797796], [3.544124, 2.046201, 10.593243], [1.772564, 5.114632, 7.002349], [1.768154, 3.066465, 8.797796], [1.772564, 5.114632, 10.593243]]}}, "second": {"name": "MoSeTe", "formula": "MoTeSe", "structure_type": "trigonal prisms, like MoS₂", "edges_against_the_facing_vacuum_eV": {"r2SCAN": {"valence": -4.926, "conduction": -3.547}, "HSE06": {"valence": -5.104, "conduction": -3.388}, "HSE06_with_spin_orbit_shift": {"valence": -4.988, "conduction": -3.395}}, "edges_in_this_cell's_zone": ["K", "K"], "gap_eV": 1.592, "least_direct_gap_eV": 1.592, "vacuum_rise_from_far_to_facing_side_eV": -0.82, "before_relaxing": {"symbols": ["Se", "Mo", "Te"], "cell": [[3.3536, 0.0, 0.0], [-1.6768, 2.904303, 0.0], [0.0, 0.0, 17.613473]], "positions": [[-0.0, 1.936202, 7.0], [0.0, 0.0, 8.674731], [-0.0, 1.936202, 10.613473]]}, "relaxed": {"symbols": ["Se", "Mo", "Te"], "cell": [[3.423682, 0.0, 0.0], [-1.711841, 2.964995, 0.0], [0.0, 0.0, 17.458476]], "positions": [[-0.0, 1.976664, 7.0], [-0.0, 0.0, 8.606471], [-0.0, 1.976664, 10.458476]]}}, "alignment": "type I, with both carriers lowest in Mo₀.₅W₀.₅Te₂", "barriers_from_first_into_second_eV": {"electron": 0.205, "hole": 0.101}, "stack": {"principal_strains": [[0.0029, 0.0029], [-0.0029, -0.0029]], "spacing_A": 3.919, "rigid_binding_meV_per_A2": 17.2, "rise_of_second_sheet_by_the_dipole_eV": -0.03, "before_relaxing": {"symbols": ["Te", "Mo", "Te", "Te", "Mo", "Te", "Te", "W", "Te", "Te", "W", "Te", "Te", "Mo", "Te", "Te", "Mo", "Te", "Te", "W", "Te", "Te", "W", "Te", "Te", "Mo", "Te", "Te", "Mo", "Te", "Te", "W", "Te", "Te", "W", "Te", "Se", "Mo", "Te", "Se", "Mo", "Te", "Se", "Mo", "Te", "Se", "Mo", "Te", "Se", "Mo", "Te", "Se", "Mo", "Te", "Se", "Mo", "Te", "Se", "Mo", "Te", "Se", "Mo", "Te", "Se", "Mo", "Te", "Se", "Mo", "Te", "Se", "Mo", "Te", "Se", "Mo", "Te"], "cell": [[12.309015, 0.0, 0.0], [-6.154421, 10.659868, 0.0], [0.0, 0.0, 24.636068]], "positions": [[2.05105, 7.107461, 7.0], [0.001777, 7.103599, 8.797796], [2.05105, 7.107461, 10.595592], [5.128319, 8.884106, 7.0], [3.079046, 8.880243, 8.797796], [5.128319, 8.884106, 10.595592], [2.052152, 3.552215, 7.002349], [6.152622, 7.109944, 8.797796], [2.052152, 3.552215, 10.593243], [5.129419, 5.32886, 7.002349], [3.075354, 5.333299, 8.797796], [5.129419, 5.32886, 10.593243], [2.050993, 0.000882, 7.0], [-6.152702, 10.656889, 8.797796], [2.050993, 0.000882, 10.595592], [5.128261, 1.777527, 7.0], [3.078989, 1.773665, 8.797796], [5.128261, 1.777527, 10.595592], [-4.102327, 7.105504, 7.002349], [6.152565, 0.003365, 8.797796], [-4.102327, 7.105504, 10.593243], [-1.02506, 8.882149, 7.002349], [-3.079125, 8.886589, 8.797796], [-1.02506, 8.882149, 10.593243], [8.205529, 3.554171, 7.0], [6.156256, 3.55031, 8.797796], [8.205529, 3.554171, 10.595592], [-1.026218, 5.330817, 7.0], [-3.07549, 5.326954, 8.797796], [-1.026218, 5.330817, 10.595592], [2.052209, 10.658794, 7.002349], [-0.001914, 3.556654, 8.797796], [2.052209, 10.658794, 10.593243], [-1.025117, 1.77557, 7.002349], [9.229833, 1.78001, 8.797796], [-1.025117, 1.77557, 10.593243], [6.937975, 5.636598, 17.636068], [7.411414, 7.549909, 16.029597], [6.937975, 5.636598, 14.177592], [7.884796, 2.356639, 17.636068], [8.358235, 4.269949, 16.029597], [7.884796, 2.356639, 14.177592], [2.677195, 9.736548, 17.636068], [9.305056, 0.98999, 16.029597], [2.677195, 9.736548, 14.177592], [3.624016, 6.456588, 17.636068], [4.097455, 8.369899, 16.029597], [3.624016, 6.456588, 14.177592], [4.570837, 3.176629, 17.636068], [5.044276, 5.089939, 16.029597], [4.570837, 3.176629, 14.177592], [-0.636764, 10.556538, 17.636068], [5.991097, 1.80998, 16.029597], [-0.636764, 10.556538, 14.177592], [0.310057, 7.276578, 17.636068], [0.783496, 9.189889, 16.029597], [0.310057, 7.276578, 14.177592], [1.256878, 3.996619, 17.636068], [1.730317, 5.909929, 16.029597], [1.256878, 3.996619, 14.177592], [2.203699, 0.716659, 17.636068], [2.677138, 2.62997, 16.029597], [2.203699, 0.716659, 14.177592], [-3.003902, 8.096568, 17.636068], [-2.530462, 10.009878, 16.029597], [-3.003902, 8.096568, 14.177592], [-2.057081, 4.816609, 17.636068], [-1.583642, 6.729919, 16.029597], [-2.057081, 4.816609, 14.177592], [11.198755, 1.536649, 17.636068], [-0.636821, 3.449959, 16.029597], [11.198755, 1.536649, 14.177592], [5.991154, 8.916558, 17.636068], [0.31, 0.17, 16.029597], [5.991154, 8.916558, 14.177592]]}, "relaxed": {"symbols": ["Te", "Mo", "Te", "Te", "Mo", "Te", "Te", "W", "Te", "Te", "W", "Te", "Te", "Mo", "Te", "Te", "Mo", "Te", "Te", "W", "Te", "Te", "W", "Te", "Te", "Mo", "Te", "Te", "Mo", "Te", "Te", "W", "Te", "Te", "W", "Te", "Se", "Mo", "Te", "Se", "Mo", "Te", "Se", "Mo", "Te", "Se", "Mo", "Te", "Se", "Mo", "Te", "Se", "Mo", "Te", "Se", "Mo", "Te", "Se", "Mo", "Te", "Se", "Mo", "Te", "Se", "Mo", "Te", "Se", "Mo", "Te", "Se", "Mo", "Te", "Se", "Mo", "Te"], "cell": [[12.309015, 0.0, 0.0], [-6.154421, 10.659868, 0.0], [0.0, 0.0, 24.975326]], "positions": [[2.051065, 7.107676, 7.0], [0.002602, 7.103519, 8.794637], [2.0502, 7.107948, 10.592958], [5.128371, 8.884298, 7.000091], [3.078049, 8.879993, 8.794664], [5.123357, 8.883922, 10.588425], [2.052219, 3.55203, 7.002669], [6.151762, 7.109873, 8.796682], [2.056004, 3.55029, 10.585736], [5.129597, 5.328805, 7.003027], [3.075444, 5.334256, 8.793836], [5.1285, 5.328098, 10.591166], [2.050717, 0.000928, 7.000004], [6.156168, 10.655485, 8.793565], [2.050556, -0.003363, 10.587213], [5.128072, 1.777839, 7.000013], [3.080184, 1.772166, 8.794757], [5.129636, 1.775373, 10.592696], [8.206734, 7.105156, 7.0032], [6.15157, 0.003997, 8.793119], [8.205818, 7.104875, 10.589963], [-1.025116, 8.88199, 7.002903], [-3.07923, 8.885669, 8.795628], [-1.024705, 8.881231, 10.590465], [8.205527, 3.554347, 7.000274], [6.156592, 3.549986, 8.796305], [8.206613, 3.557946, 10.591721], [-1.026336, 5.330757, 7.000181], [-3.074677, 5.326904, 8.795133], [-1.022944, 5.333445, 10.590804], [2.052369, 10.658866, 7.00273], [-0.001058, 3.557961, 8.795104], [2.049386, 10.661211, 10.587446], [11.284053, 1.775351, 7.002633], [9.228799, 1.781603, 8.795446], [11.284643, 1.777356, 10.581158], [6.938127, 5.636521, 17.974386], [7.412655, 7.549489, 16.365274], [6.938454, 5.635505, 14.504757], [7.884773, 2.356006, 17.974337], [8.35731, 4.269144, 16.365218], [7.883591, 2.3539, 14.507306], [2.677077, 9.735694, 17.974422], [9.304518, 0.988626, 16.366607], [2.679764, 9.73328, 14.508753], [3.623307, 6.457042, 17.974166], [4.098537, 8.369103, 16.365384], [3.625647, 6.456131, 14.505347], [4.570337, 3.176534, 17.974698], [5.044441, 5.090191, 16.364872], [4.569986, 3.179253, 14.506011], [-0.636709, 10.556309, 17.974071], [5.990591, 1.810055, 16.364659], [-0.635813, 10.558075, 14.505026], [0.3102, 7.276519, 17.974211], [0.783488, 9.189337, 16.363874], [0.308825, 7.275998, 14.504705], [1.256487, 3.996863, 17.974522], [1.729871, 5.910716, 16.364524], [1.253314, 3.998589, 14.51084], [2.203656, 0.716599, 17.974589], [2.676998, 2.631642, 16.366241], [2.204781, 0.72134, 14.512448], [-3.003542, 8.097091, 17.974295], [-2.529628, 10.010563, 16.364763], [-3.003159, 8.097941, 14.506131], [-2.057055, 4.817149, 17.974863], [-1.583949, 6.730032, 16.364149], [-2.061225, 4.814647, 14.50834], [11.199301, 1.536466, 17.975326], [-0.638096, 3.450242, 16.366989], [11.19805, 1.53482, 14.516006], [5.991405, 8.916815, 17.974342], [0.310885, 0.170088, 16.367644], [5.995756, 8.916305, 14.511113]]}}, "notes_on_the_results": {"warnings": ["One barrier is too near zero for this method to settle the type of alignment."]}, "run_times": ["r²SCAN+rVV10 relaxation of a free sheet in VASP, on 5×5 k-points (12 atoms): 1,898 s on 16 vCPUs (Intel Xeon).", "r²SCAN and HSE06 bands of a free sheet in VASP, on 6×6 k-points (12 atoms): 557 s on 60 vCPUs (Intel Xeon).", "r²SCAN bands of a free sheet with spin–orbit coupling in VASP, on 6×6 k-points (12 atoms): 683 s on 60 vCPUs (Intel Xeon).", "r²SCAN+rVV10 relaxation of a free sheet in VASP, on 9×9 k-points (3 atoms): 276 s on 16 vCPUs (Intel Xeon).", "r²SCAN and HSE06 bands of a free sheet in VASP, on 18×18 k-points (3 atoms): 312 s on 16 vCPUs (Intel Xeon).", "r²SCAN bands of a free sheet with spin–orbit coupling in VASP, on 36×36 k-points (3 atoms): 416 s on 16 vCPUs (Intel Xeon).", "r²SCAN+rVV10 search for the stack's spacing in VASP, on 2×2 k-points (75 atoms): 3,195 s on 60 vCPUs (AMD EPYC).", "r²SCAN+rVV10 relaxation of the stack in VASP, on 2×2 k-points (75 atoms): 1,599 s on 60 vCPUs (AMD EPYC).", "r²SCAN+rVV10 energy and dipole of the stack in VASP, on 2×2 k-points (75 atoms): 1,306 s on 60 vCPUs (AMD EPYC).", "r²SCAN+rVV10 energy and dipole of the stack's lower sheet in VASP, on 2×2 k-points (36 atoms): 470 s on 60 vCPUs (AMD EPYC).", "r²SCAN+rVV10 energy and dipole of the stack's upper sheet in VASP, on 2×2 k-points (39 atoms): 655 s on 60 vCPUs (AMD EPYC)."]}